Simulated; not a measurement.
{"step": "CH3CC* → CH2CC* + H*", "face": "RuAl(100)", "about": "Part of a network of reactions for the thermal atomic layer deposition of RuAl on itself. The slab was cut from the crystal at rev-vdW-DF2's lattice (a = 2.993 Å), and is 8.8 Å thick, with its lowest 57% of atoms held and Al outermost. In rev-vdW-DF2 it had the lowest surface energy of 8 endings of 5 low-index faces that aren't polar, each in its smallest cell, at chemical potentials midway between those of the film's equilibria with its two neighbouring solids. In rev-vdW-DF2's tests of this slab with Cl, CO and an adatom, a finer k-mesh than the energies' moved an energy of adsorption by up to 0.02 eV (0.9%), a wider cell (where the site was the same) by 0.02 eV (0.9%), and more held layers by 0.02 eV (1.2%), where the percentages are of those energies' mean size.", "method": "Plane-wave PAW DFT in our DFT code. rev-vdW-DF2 made the structures and vibrations, from starts that learned potentials proposed, and r²SCAN+rVV10, optB88-vdW and RPBE are single points on those structures. optB88-vdW is close kin to rev-vdW-DF2, so their agreement shows little, and RPBE has no dispersion, so it binds large fragments too weakly. A star marks what is adsorbed. Each fragment is alone in its cell on a clean face, where a film that grows is crowded and rough. Energies are electronic, with no zero-point energy unless they say so. The slab is Al48Ru36, with its lowest 48 atoms held, in a cell of 1.07 nm² by 25 Å, with a dipole correction. Its k-mesh is 2×2 shifted for structures and 3×3 for energies, which are extrapolated from a Gaussian smearing of 0.2 eV. Each energy had a search for lower electronic states. rev-vdW-DF2's also tested for a magnet, and the other methods have spin only where it found one. Wavenumbers are with the slab held still, so by the reduced mass the stretch of a bond to one of its atoms is too low, by up to about half where that atom is much the lighter. Reactants and products are each at their lowest found, and apart, from runs that aren't among those timed here. Atoms count as bonded within 1.22 times the sum of their covalent radii plus 0.1 Å, and hollows of different stacking aren't told apart.", "search": "The learned potential PET-MAD began 18 scans and 40 guesses with the bonds half made, and refined the lowest, which it also tried at 24 other places. Another learned potential climbed from 32 copies of the lowest tops. DFT tried 3 of the lowest paths, and a lower one may exist. Moves between sites and conformers are taken to be faster than the step. One calculator jumped between all these structures, which is the likely cause of any warning on its trajectory's energy.", "known_errors": ["Against 15 barriers of small molecules on Ru, Rh, Ir and NiAl, derived from measurements (three are those of functionals that match molecular beams, one of them RPBE), the mean absolute error was 0.41 eV (46% of the mean size) in rev-vdW-DF2, 0.50 (55%) in r²SCAN+rVV10, 0.35 (39%) in optB88-vdW and 0.16 (18%) in RPBE. On average rev-vdW-DF2 put the 7 from the gas 0.56 eV (77%) too low, the 5 splittings on the surface 0.29 eV (31%) too low and the 3 recombinations 0.28 eV (22%) too high. In rev-vdW-DF2, 29 differences between them of over 0.2 eV (0.87 on average) were 58% off, and 86% had the right sign. So rev-vdW-DF2 missed our pass mark (0.2 eV and 25%, with differences under 50% off and 85% right in sign). RPBE met it. Trends between faces are barely tested. No measured case had a halogen, a precursor or a large ligand, or was on Mo or a silicide.", "A random 162 steps were searched again on PET-MAD alone, about three times as hard and from another seed. In rev-vdW-DF2 its top was over 0.1 eV lower (about 14% of a typical barrier) in 24, and that much higher in 11. Only 10 of the lower ones were converged saddles that lead to the products, and those were at most 0.5 eV lower.", "As a test of the program alone, VASP made r²SCAN+rVV10 single points on the same structures for 1099 steps of smaller fragments without spin. Its barriers differed from our DFT code's by a mean 0.004 eV (0.6% of their mean size), and by at most 0.03."], "outcome": "The top is a saddle that was converged on DFT's forces, with a negative curvature along its mode. DFT relaxations from its two sides gave the structures before and after it. Those could stop at 0.05 eV/Å, so either may be a shelf and no true minimum.", "top_above_the_reactants_eV": {"rev-vdW-DF2": 1.52, "r²SCAN+rVV10": 1.6, "optB88-vdW": 1.53, "RPBE": 1.77, "range": "0.25 eV, 16% of their mean size (0.08 eV without RPBE)"}, "reaction_energy_eV": {"rev-vdW-DF2": 0.25, "r²SCAN+rVV10": 0.48, "optB88-vdW": 0.14, "RPBE": 0.36, "range": "0.34 eV, 111% of their mean size (0.34 eV without RPBE)", "signs": "agree"}, "rates": {"about": "By transition-state theory, at kT/h over the highest in free energy of the top and the two sides, with no tunnelling, diffusion or count of equivalent paths. Where two fragments meet, a constant is per site, and is to be multiplied by both coverages. The adsorbate's atoms vibrate harmonically on a rigid slab, with imaginary modes and those under 50 cm⁻¹ raised to that, which understates the entropy of what is loosely bound.", "°C": [200, 300, 400], "forward": {"rev-vdW-DF2_zero_point_change_to_the_top_eV": -0.15, "rev-vdW-DF2_prefactor_over_the_top_at_300_°C_per_s": "6.7e+11", "log10_rate_constant_per_s": {"rev-vdW-DF2": [-2.8, -0.2, 1.6], "r²SCAN+rVV10": [-3.7, -0.9, 1.0], "optB88-vdW": [-2.9, -0.3, 1.5], "RPBE": [-5.4, -2.4, -0.3], "range": [2.6, 2.2, 1.9], "range_without_RPBE": [0.9, 0.7, 0.6]}}, "backward": {"rev-vdW-DF2_zero_point_change_to_the_top_eV": -0.03, "rev-vdW-DF2_prefactor_over_the_top_at_300_°C_per_s": "8.2e+12", "log10_rate_constant_per_s": {"rev-vdW-DF2": [-0.3, 2.0, 3.7], "r²SCAN+rVV10": [1.2, 3.3, 4.7], "optB88-vdW": [-1.6, 1.0, 2.8], "RPBE": [-1.7, 0.9, 2.7], "range": [2.9, 2.4, 2.0], "range_without_RPBE": [2.8, 2.3, 1.9]}}}, "in_rev-vdW-DF2": {"apart": {"CH3CC*": "C to 4 Al and 1 Ru; C to 1 Al", "CH2CC*": "C to 2 Al and 1 Ru; C to 2 Al; C to 1 Al", "H*": "H to 1 Al"}, "along_the_path": {"before": {"eV_against_the_top_on_the_structures_mesh": -1.08, "parting_C3–H4_Å": 1.11, "bonded": "C to 2 Al and 1 Ru; C to 2 Al; C to 1 Al"}, "top": {"eV_against_the_top_on_the_structures_mesh": 0.0, "parting_C3–H4_Å": 1.7, "bonded": "C to 2 Al and 1 Ru; C to 2 Al; C to 1 Al; H to 1 Al"}, "after": {"eV_against_the_top_on_the_structures_mesh": -1.31, "parting_C3–H4_Å": 2.85, "bonded": "C to 2 Al and 1 Ru; C to 2 Al; C to 1 Al; H to 1 Ru"}}, "at_the_top": {"bonds_to_the_slab_Å": {"C1–Al(s)": [1.96, 1.99], "C1–Ru(s)": [2.45], "C2–Al(s)": [2.04, 2.36], "C3–Al(s)": [2.2], "H4–Al(s)": [1.75]}, "own_bonds_Å": {"C1–C2": 1.41, "C2–C3": 1.45, "C3–H5": 1.1, "C3–H6": 1.1}, "bader_charge_e": -2.68, "bader_charges_e": {"C1": -1.38, "C2": -0.71, "C3": -0.34, "H4": -0.29, "H5": 0.04, "H6": 0.01}, "work_function_eV": {"clean": 3.36, "with_it": 3.72}, "d_band_centre_of_the_bonded_atoms_when_clean_eV": -1.24, "largest_move_of_a_slab_atom_Å": 0.21, "wavenumbers_cm-1": "1165i 187 252 275 352 427 517 599 618 836 929 979 1075 1256 1374 1427 2961 3032", "structure_Å": "C1 0.00 0.00 1.08; C2 1.15 -0.71 1.50; C3 0.92 -1.98 2.16; H4 -0.25 -2.75 1.21; H5 0.10 -2.00 2.89; H6 1.78 -2.58 2.50; Ru(s) 0.50 -0.44 -1.27; Al(s) 0.07 1.68 0.09; Al(s) -1.60 -0.78 0.19; Al(s) 2.59 -0.07 0.20; Al(s) 1.04 -2.56 0.05"}}, "run_times": ["a search for a fragment's poses with the learned potential PET-MAD (90 atoms): 553 s on 16 vCPUs (AMD EPYC).", "a search for a step's saddles with the learned potential PET-MAD (90 atoms): 800 s on 16 vCPUs (AMD EPYC).", "rev-vdW-DF2 search for a saddle and its ends in our DFT code, with the learned potential PET-MAD choosing the steps (90 atoms): 1,033 s on 16 vCPUs (AMD EPYC).", "rev-vdW-DF2 relaxation of a slab in our DFT code (84 atoms): 28 s on 16 vCPUs (AMD EPYC).", "rev-vdW-DF2 single point on a slab in our DFT code, with a search for lower electronic states, 3 runs (84 to 90 atoms): 19 to 286 s each on 16 vCPUs (AMD EPYC).", "r²SCAN+rVV10 single point on a slab in our DFT code, with a search for lower electronic states, 2 runs (84 to 90 atoms): 89 to 158 s each on 16 vCPUs (AMD EPYC).", "optB88-vdW single point on a slab in our DFT code, with a search for lower electronic states, 2 runs (84 to 90 atoms): 42 to 47 s each on 16 vCPUs (AMD EPYC).", "RPBE single point on a slab in our DFT code, with a search for lower electronic states, 2 runs (84 to 90 atoms): 21 to 44 s each on 16 vCPUs (AMD EPYC).", "searches for saddles and their ends with a learned potential, and not DFT (90 atoms): 20 s on one shared H100.", "rev-vdW-DF2 force constants of an adsorbate by finite differences in our DFT code (90 atoms): 545 s on 16 vCPUs (AMD EPYC)."]}